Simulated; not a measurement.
{"formula": "V2O5", "space_group": "P2_1/m", "property": "Bader charges", "method": {"name": "r²SCAN+rVV10, with Bader's analysis of the density", "program": "our DFT code", "known_error": "In our tests on over 100 crystals, our DFT code's and VASP's mean charges of an element differed by 0.01 e in the median, and by about 0.3 e at most, in perchlorates, where our DFT code's match a calculation with all the electrons."}, "notes": ["Sites are numbered by element in the order of the structure's list, and are given only where an element's atoms differ by 0.05 e or more.", "A Bader charge is not an oxidation state: in a salt it's usually smaller, and in an alloy it also counts how the atoms share the space.", "Our own script averages the atoms' charges, and gives any maximum of the density on a bond between two like atoms of a non-metal or metalloid to those atoms.", "The remaining notes are on the crystal's structure and ground state.", "The measured crystal that matches it was made under high pressure, and may be only metastable at normal pressure.", "A real form can lie above another if it is made at high pressure or temperature. DFT can also misrank two forms, as r²SCAN puts rutile above anatase, and hcp Co above bcc.", "The gap in r²SCAN+rVV10 is typically 20 to 30% too narrow, by our tests."], "caution": "The crystal's structure or ground state is in some doubt; see the notes after the results.", "structure": {"cell": {"a": 6.261, "b": 3.537, "c": 7.043, "beta": 90.46}, "sites": [["V", "2e", 0.1954, 0.25, 0.4002], ["V", "2e", 0.742, 0.25, 0.2181], ["O", "2e", 0.0369, 0.25, 0.1983], ["O", "2e", 0.261, 0.25, 0.6958], ["O", "2e", 0.4397, 0.25, 0.3242], ["O", "2e", 0.6765, 0.25, 0.0038], ["O", "2e", 0.8542, 0.25, 0.5325]], "relaxed_in": "r²SCAN+rVV10", "starting_structure": "a measured one from the Crystallography Open Database"}, "values": {"mean_charges_e": {"V": 2.32, "O": -0.93}, "charges_of_unlike_sites_e": {"O1": -0.91, "O2": -1.07, "O3": -0.87, "O4": -0.65, "O5": -1.14}, "mean_basin_volumes_Å3": {"V": 6.6, "O": 13.0}}, "ground_state": {"method": "r²SCAN+rVV10", "program": "our DFT code", "energy_above_hull_meV_per_atom": 16, "magnetic_order": "none"}, "notes_on_the_results": {"notes": ["The remaining notes are on the crystal's structure and ground state.", "The crystal lies 16 meV per atom above another structure of this formula, one from our own calculations in space group P4/n."]}, "run_times": {"this_property": ["Our DFT code, r²SCAN+rVV10 single point with Bader charges (14 atoms, 252 k-points): 8 s on 16 vCPUs (AMD EPYC)."]}}